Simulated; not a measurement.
{"formula": "C26H38N6S2", "space_group": "P-1", "property": "effective masses", "method": {"name": "r²SCAN+rVV10 without spin–orbit coupling or phonons, as the bare bands' conductivity masses, averaged over each edge's carriers at 300 K", "program": "The DFT code and BoltzTraP2 26.3.1"}, "notes": ["A carrier's mass is the harmonic mean over directions.", "The distance to the next band is the least at one k-point, among the states within 0.1 eV of the edge.", "A density-of-states mass gives the effective density of states at 300 K, and can lie under the conductivity mass where a band isn't parabolic.", "Values are capped at 50 mₑ. A heavier mass is only rough, and the interpolation's noise can make it far too light.", "Coordinates of k are in the reciprocal axes of the conventional cell.", "The remaining notes are on the crystal's structure and ground state.", "In a crystal of molecules, the gap in r²SCAN+rVV10 was typically 35 to 45% narrower than by G₀W₀ in our tests."], "caution": "Some of these results are doubtful; see the notes after them.", "values": {"electron_mass_mₑ": 3.6, "electron_masses_by_direction_mₑ": {"at 13° from b": 1.5, "at 10° from a": 5.9, "normal to the ab plane": "over 50"}, "electron_density_of_states_mass_mₑ": 4.5, "effective_density_of_conduction_states_at_300_K_per_cm3": 2.4e+20, "conduction_bottom_at": "zone-boundary point k = (0, 0.5, 0)", "distance_to_the_next_conduction_band_eV": 0.08, "hole_mass_mₑ": "over 50", "hole_masses_by_direction_mₑ": {"at 7° from b": 50, "at 14° from the normal to the bc plane": "over 50", "at 17° from c": "over 50"}, "hole_density_of_states_mass_mₑ": 17, "effective_density_of_valence_states_at_300_K_per_cm3": 1.8e+21, "valence_top_at": "near k = (0.24, 0.18, 0.45)", "distance_to_the_next_valence_band_eV": 0.07}, "structure": {"cell": {"a": 7.77, "b": 8.793, "c": 10.518, "alpha": 72.11, "beta": 76.43, "gamma": 67.06}, "sites": [["C", "2i", 0.0233, 0.3611, 0.1148], ["C", "2i", 0.034, 0.69, 0.381], ["C", "2i", 0.0549, 0.7666, 0.4716], ["C", "2i", 0.1012, 0.1512, 0.447], ["C", "2i", 0.1454, 0.3064, 0.6244], ["C", "2i", 0.188, 0.3955, 0.0168], ["C", "2i", 0.1884, 0.9135, 0.8812], ["C", "2i", 0.2026, 0.6056, 0.2896], ["C", "2i", 0.2753, 0.7912, 0.7885], ["C", "2i", 0.2793, 0.1468, 0.4541], ["C", "2i", 0.3013, 0.226, 0.5422], ["C", "2i", 0.3074, 0.605, 0.8586], ["C", "2i", 0.3063, 0.8187, 0.1053], ["H", "2i", 0.0068, 0.5788, 0.8007], ["H", "2i", 0.0634, 0.224, 0.157], ["H", "2i", 0.0568, 0.8985, 0.9387], ["H", "2i", 0.0863, 0.0876, 0.379], ["H", "2i", 0.1645, 0.3665, 0.6937], ["H", "2i", 0.1523, 0.0432, 0.8185], ["H", "2i", 0.1941, 0.7642, 0.4758], ["H", "2i", 0.1652, 0.6758, 0.0826], ["H", "2i", 0.1956, 0.4856, 0.2854], ["H", "2i", 0.184, 0.8344, 0.7103], ["H", "2i", 0.2282, 0.3215, 0.9402], ["H", "2i", 0.3103, 0.3513, 0.0703], ["H", "2i", 0.3319, 0.5779, 0.3296], ["H", "2i", 0.3484, 0.5297, 0.7828], ["H", "2i", 0.3892, 0.977, 0.9406], ["H", "2i", 0.3998, 0.0807, 0.3912], ["H", "2i", 0.4107, 0.8023, 0.7361], ["H", "2i", 0.4255, 0.5546, 0.9172], ["H", "2i", 0.4394, 0.2251, 0.548], ["N", "2i", 0.1442, 0.5773, 0.9527], ["N", "2i", 0.2145, 0.7069, 0.1511], ["N", "2i", 0.3088, 0.9007, 0.974], ["S", "2i", 0.4181, 0.8597, 0.2057]], "relaxed_in": "r²SCAN+rVV10", "starting_structure": "a measured one from the Crystallography Open Database"}, "ground_state": {"method": "r²SCAN+rVV10", "program": "dft", "energy_above_hull_meV_per_atom": 136, "magnetic_order": "none"}, "notes_on_the_results": {"notes": ["Electrons, whose edge lies at the zone-boundary point k = (0, 0.5, 0): 1.52 mₑ at 13° from b, 5.91 at 10° from a and 63 normal to the ab plane, with a harmonic mean of 3.56. Their density-of-states mass, with all bands and valleys, is 4.53 mₑ. At the edge's own wavevector, the next band lies 0.15 eV higher. Among the states within 0.1 eV of the edge, that vertical distance falls to about 0.08 eV.", "Holes, whose edge lies at a point near k = (0.24, 0.18, 0.45): 49.7 mₑ at 7° from b, 100 at 14° from the normal to the bc plane and 190 at 17° from c, with a harmonic mean of 85. Their density-of-states mass, with all bands and valleys, is 17.2 mₑ. At the edge's own wavevector, the next band lies 0.09 eV lower. Among the states within 0.1 eV of the edge, that vertical distance falls to about 0.07 eV.", "HSE06 puts the valence top at zone-boundary point k = (0, 0, 0.5), so the holes' masses may differ from these."], "on_the_method": {"known_error": "We have no test on crystals of molecules or on bands as narrow as its electrons' and holes', whose masses depend strongly on the functional, and whose real carriers often hop as small polarons."}}, "run_times": {"this_property": ["r²SCAN+rVV10 single point with band energies, 6 runs (72 atoms, 18 k-points): from 8 s (bands at 1 k-point) to 64 s (bands at 320 k-points) on 16 vCPUs, summing to 3.5 min.", "BoltzTraP2, band interpolation and Boltzmann transport (72 atoms, 8 bands, 346 irreducible k-points): 4 s on 4 vCPUs (AMD EPYC).", "Together these used 56 vCPU-minutes."]}}